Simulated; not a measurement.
{"material": "amorphous Ca₄₅Ni₂₂Zr₂₀B₁₃", "family": "amorphous metals", "design": {"base": "Ca", "second": "B", "second_percent": 13, "third": "Zr", "third_percent": 20, "fourth": "Ni", "fourth_percent": 22}, "nominal_atomic_percent": {"B": 13.0, "Ca": 45.0, "Ni": 22.0, "Zr": 20.0}, "method": "One cell of this glass, which learned potentials quenched from the melt and DFT then relaxed. One cell's values scatter about the glass's. So fast a quench leaves more disorder than a real glass has, and the composition may really crystallise or unmix. VASP then calculated the cells in r²SCAN at one k-point, without spin. A cell counts as relaxed if no force is over 0.15 eV/Å. For the moduli, our DFT code relaxed the atoms of this cell further, to a tolerance of 0.01 eV/Å, in r²SCAN at one k-point, at VASP's volume and with spin treated as in VASP. Atoms moved by up to 1.34 Å, so the moduli are of a slightly different structure from the other values'. Our DFT code then relaxed the atoms again under each of six strains, at ±1%. A cell gives no moduli if an atom then moves by over 0.15 Å. One k-point is coarse for a metal, so a finer mesh could move the moduli either way. The moduli are Voigt's averages, an upper bound. Neighbours are counted within the mean of their solid-angle shells (but within 0.4 Å of the sum of their covalent radii for a pair of B or P with B, Si, P or Ge), and their means are over the atoms. The mean bond length averages each kind of bond's median. The formation energy is from the elements' crystals and molecules, whose runs had their own cutoff and k-meshes, with no correction.", "check_against_measurements": {"summary": "Against measurements on amorphous metals, this method's mean error, and its root-mean-square error in a change, were: density 3% high and 9% (31 cases); Young's modulus 9% low and 17% (58 cases, and 2 with no value). Over amorphous materials of all sorts, they were 1% high and 2% for 50 bond lengths, and 1% high and 13% for 53 coordination numbers. No formation energy or thermal conductivity was compared. Magnetisations were compared almost only for alloys rich in Fe, Co and Ni. The spins start parallel, so a dilute alloy can keep a moment here and really be no ferromagnet, as Co₄₅Y₅₅ did, with 0.12 T. Moduli for which DFT relaxed the atoms under strain, as here, weren't compared with measurements. In those that were, a learned potential proposed how the atoms shift, which relaxes them less fully, and so gives stiffer values. So this record's method is probably further below measured moduli, on average, than that comparison shows.", "properties": {"density": {"bar": "missed, with an error in a change of 9%, against a bar of 5.5% and 80% for predicting no change", "least_change_taken_as_resolved": "10%"}, "Young's modulus": {"bar": "unchecked", "least_change_taken_as_resolved": "22%"}}}, "caution": "Some of these results are doubtful; see the notes after them.", "atoms_in_the_cell": {"B": 12, "Ca": 45, "Ni": 22, "Zr": 20}, "density_g_per_cm3": 3.204, "youngs_modulus_gpa": 25.023, "mean_coordination": 11.556, "mean_bond_length_angstrom": 3.242, "formation_energy_ev_per_atom": -0.056, "bulk_modulus_gpa": 27.574, "shear_modulus_gpa": 9.276, "failures": [], "structure_from_the_learned_potential": {"cubic_cell_side_angstrom": 13.877, "positions_angstrom": {"B": [[10.442, 0.043, 12.056], [8.736, 0.608, 9.183], [12.17, 13.102, 5.822], [5.13, 2.176, 11.85], [7.546, 13.805, 10.218], [12.392, 12.703, 9.357], [1.864, 0.439, 8.992], [11.575, 1.685, 2.564], [10.995, 1.667, 4.11], [10.668, 12.255, 1.229], [0.327, 1.099, 13.545], [0.866, 1.738, 9.326]], "Ca": [[10.698, 8.641, 5.847], [2.323, 2.72, 7.385], [0.498, 6.96, 13.071], [9.048, 8.826, 9.773], [13.792, 6.649, 3.086], [4.784, 11.675, 4.806], [5.322, 5.057, 7.408], [0.58, 11.75, 4.933], [2.286, 8.224, 9.521], [2.097, 13.824, 1.809], [11.116, 4.569, 10.356], [7.325, 4.062, 3.734], [5.557, 10.94, 1.04], [12.692, 3.332, 7.39], [8.736, 10.035, 13.296], [6.726, 0.54, 1.874], [9.68, 7.02, 2.619], [0.181, 6.552, 6.675], [6.208, 7.824, 4.176], [11.756, 4.03, 1.184], [8.731, 10.8, 3.214], [4.991, 1.503, 5.496], [3.569, 6.912, 1.303], [12.389, 10.199, 12.293], [1.804, 9.969, 1.966], [13.848, 1.712, 4.252], [2.195, 11.119, 12.567], [8.619, 0.354, 4.632], [2.916, 4.644, 4.204], [12.558, 8.207, 9.333], [5.418, 8.854, 7.971], [4.823, 3.202, 0.653], [4.201, 4.904, 11.538], [2.684, 8.657, 5.458], [0.88, 4.719, 10.157], [8.447, 3.629, 0.239], [7.84, 10.884, 6.613], [5.179, 8.807, 11.827], [8.872, 2.714, 7.492], [11.142, 4.275, 4.607], [7.601, 5.339, 10.634], [12.001, 10.056, 2.143], [1.231, 3.487, 0.623], [6.956, 6.826, 0.39], [10.752, 6.737, 12.95]], "Ni": [[10.739, 11.62, 5.395], [11.7, 10.877, 9.736], [4.943, 11.822, 7.915], [12.868, 1.337, 1.188], [10.127, 10.724, 8.022], [0.188, 4.436, 5.005], [2.798, 10.583, 7.775], [0.692, 9.509, 7.411], [1.993, 0.4, 12.848], [8.696, 12.412, 1.135], [11.948, 12.81, 11.372], [0.76, 2.416, 12.043], [13.074, 4.323, 12.411], [6.714, 1.707, 12.814], [13.181, 2.536, 10.08], [9.655, 2.287, 2.773], [10.334, 12.267, 13.154], [4.257, 0.745, 8.518], [5.152, 11.769, 12.121], [11.442, 1.102, 5.873], [4.081, 10.424, 9.812], [5.629, 0.242, 10.887]], "Zr": [[9.987, 0.736, 0.721], [6.498, 11.525, 10.05], [7.582, 13.07, 12.689], [8.879, 1.704, 11.348], [3.467, 12.784, 10.199], [2.995, 1.86, 10.762], [4.423, 0.128, 13.121], [12.063, 1.933, 12.502], [11.222, 1.031, 9.661], [0.343, 13.85, 10.991], [12.8, 12.966, 0.19], [6.718, 13.712, 7.948], [2.759, 13.037, 7.144], [10.235, 13.263, 7.365], [9.522, 12.359, 10.295], [12.475, 11.076, 7.259], [11.501, 13.221, 3.349], [13.531, 0.156, 7.695], [6.163, 2.284, 9.666], [0.752, 11.422, 9.18]]}}, "structure_relaxed_by_dft": {"cubic_cell_side_angstrom": 13.78, "positions_angstrom": {"B": [[10.3, 0.171, 12.021], [8.83, 0.211, 9.03], [12.133, 12.784, 5.71], [5.027, 2.258, 11.816], [7.597, 13.46, 10.152], [12.394, 12.773, 9.336], [1.859, 0.478, 8.916], [11.449, 1.777, 2.66], [10.861, 1.602, 4.179], [10.602, 12.166, 1.282], [0.295, 1.02, 13.53], [0.796, 1.744, 9.15]], "Ca": [[9.828, 7.828, 6.317], [2.286, 2.83, 7.257], [0.612, 6.887, 12.868], [8.831, 8.653, 9.95], [13.699, 6.508, 2.915], [4.844, 11.526, 4.783], [5.288, 5.147, 7.218], [0.831, 11.735, 4.954], [2.234, 8.167, 9.249], [2.086, 0.03, 1.879], [10.97, 4.548, 10.195], [7.33, 4.149, 3.726], [5.441, 10.832, 1.052], [12.648, 3.307, 7.345], [8.687, 9.97, 13.404], [6.723, 0.647, 1.91], [9.679, 7.041, 2.587], [13.701, 6.709, 6.472], [6.232, 7.8, 4.078], [11.49, 3.986, 1.14], [8.613, 10.727, 3.244], [5.014, 1.597, 5.393], [3.579, 6.967, 1.315], [12.164, 10.145, 12.324], [1.675, 9.988, 1.797], [13.738, 1.828, 4.177], [2.068, 11.017, 12.316], [8.596, 0.278, 4.761], [2.935, 4.625, 4.092], [12.395, 8.136, 9.356], [5.447, 8.778, 7.822], [4.669, 3.252, 0.674], [4.12, 5.013, 11.509], [2.702, 8.478, 5.193], [0.867, 4.752, 9.986], [8.267, 3.619, 0.172], [7.921, 10.895, 6.758], [4.917, 8.809, 11.74], [8.783, 2.605, 7.502], [11.079, 4.216, 4.581], [7.504, 5.318, 10.489], [11.95, 10.014, 2.616], [1.084, 3.519, 0.735], [6.941, 6.858, 0.3], [10.734, 6.659, 12.858]], "Ni": [[10.678, 11.406, 5.233], [12.046, 10.907, 9.528], [5.153, 11.593, 7.755], [12.726, 1.358, 1.249], [10.268, 10.182, 8.141], [0.261, 4.446, 5.047], [2.95, 10.557, 7.315], [0.833, 9.463, 7.143], [1.956, 0.319, 12.791], [8.621, 12.409, 1.21], [11.866, 12.844, 11.391], [0.795, 2.42, 12.138], [12.977, 4.302, 12.24], [6.634, 1.74, 12.744], [13.132, 2.554, 10.095], [9.49, 2.285, 2.843], [10.194, 12.261, 13.091], [4.109, 1.029, 8.525], [5.103, 11.752, 12.061], [11.389, 0.89, 5.909], [3.87, 10.466, 9.562], [5.736, 0.384, 10.775]], "Zr": [[9.976, 0.771, 0.748], [6.422, 11.372, 9.998], [7.515, 12.976, 12.598], [8.638, 1.636, 11.038], [3.493, 12.821, 10.16], [2.869, 1.962, 10.754], [4.413, 0.193, 13.02], [12.011, 1.907, 12.37], [11.185, 1.037, 9.501], [0.364, 13.743, 10.891], [12.761, 12.816, 0.325], [6.541, 13.711, 8.011], [3.006, 13.066, 7.113], [10.425, 12.851, 7.475], [9.637, 12.068, 10.354], [12.348, 10.489, 6.866], [11.523, 13.189, 3.337], [13.518, 0.085, 7.524], [5.796, 2.557, 9.586], [0.912, 11.41, 8.877]]}}, "notes_on_the_results": {"known_limit": "A later test found that the cells of amorphous Ca₄₅Ni₂₂Zr₂₀B₁₃ have partly unmixed. On average, Ca is 83% of the atoms in a cell's richer half and 25% in the other, where a random mix would give about 54% and 36%. The means over the cells may therefore depend on their size, and needn't be a uniform film's."}, "run_times": ["tight r²SCAN relaxation in our DFT code, 6 runs (95 to 101 atoms): 66 to 203 s each on 16 vCPUs (AMD EPYC).", "r²SCAN relaxations in our DFT code at a strain of each sign, 24 runs (95 to 101 atoms): 97 to 590 s each on 16 vCPUs (AMD EPYC, Intel Xeon)."]}